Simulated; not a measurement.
{"material": "amorphous Ba₂Nb₂O₇ on GaN", "family": "amorphous insulators on GaN and silicon carbide", "design": {"channel": "GaN", "host": "Ba", "guest": "Nb", "share": 0.5, "nitrogen": 0}, "what": "one periodic stack of amorphous Ba₂Nb₂O₇ and GaN(0001), with two interfaces", "formula": "Ba18Ga120Nb18H18N120O72", "method": "Quenched from the melt with the learned potential PET-MAD, and partly relaxed in r²SCAN with the channel's inner planes held. The barriers use this stack's line-up, HSE06 edges for the channel, and dielectric-dependent PBE0 edges for the vibrating glass. The channel is two mirrored halves, whose backs are capped with hydrogen and face each other across a gap.", "check_against_measurements": {"summary": "Barriers for holes were compared with 18 photoemission values from three groups, mostly of simple oxides on GaN. A change of insulator within one group's values was 0.63 eV off, against 1.03 eV for predicting no change, but among the metal oxides alone it was hardly better than predicting no change. Barriers for electrons failed the same check (1.6 eV off, no better than no change), and oxynitrides, the interface's own dipole and the other properties are unchecked.", "properties": {"barrier for holes": {"bar": "missed, with an error in a change of 0.63 eV, where 0.5 was allowed and predicting no change gives 1.03", "least_change_taken_as_resolved": "0.65 eV"}}, "failed": {"barrier for electrons": "an error in a change of 1.63 eV, against a bar of 0.50 and 1.60 for predicting no change"}}, "known_limit": "Against 12 measured cases on GaN and SiC, ten of this method's conduction edges were within about 0.8 eV, as often high as low. MgO's was about 3 eV too low, and that of an oxide of Al and Ti 1.5 eV too high. So a change in the barrier for electrons between insulators was no better than predicting none.", "caveats": ["By our own rule, a cell is partly crystallised if its cations' strongest Bragg peak is over half a perfect crystal's. Glassy ones have 0.15 to 0.4 of it, and some lie between.", "The hybrid's gaps of these glasses can miss those of real films by about 2 eV either way. Silica's is 9.9 eV against a measured 8.9 (Afanas'ev and Stesmans, 2000), and MgO's barriers on GaN are 2.3 eV for holes and 0.1 for electrons, against a measured 1.2 and 2.8 (Supardan and colleagues, 2019)."], "quench_ps": 13.8, "partly_crystallised": false, "strongest_bragg_peak_of_the_cations": 0.24, "barriers_ev": {"electrons": 1.6, "holes": 1.239}, "r2scan_gap_at_one_k_point_ev": 1.384, "largest_force_left_ev_angstrom": 0.051, "structure_from_learned_potential": {"lattice_angstrom": [[9.567, 5.524, 0.0], [-9.567, 5.524, 0.0], [0.0, 0.0, 49.681]], "sites_fractional": [["Ga", 0.002, 0.5015, 0.5666], ["Ga", 0.1663, 0.8357, 0.5665], ["Ga", 0.0014, 0.0014, 0.5644], ["Ga", 0.1668, 0.3311, 0.5579], ["Ga", 0.332, 0.6665, 0.5562], ["Ga", 0.342, 0.1748, 0.5682], ["Ga", 0.5006, 0.5083, 0.5677], ["Ga", 0.6763, 0.8372, 0.5655], ["Ga", 0.4979, 0.0021, 0.5634], ["Ga", 0.6682, 0.3374, 0.5624], ["Ga", 0.8379, 0.6708, 0.5646], ["Ga", 0.8329, 0.1648, 0.5633], ["N", 0.1654, 0.6671, 0.5513], ["N", 0.3324, 0.0032, 0.5525], ["N", 0.1716, 0.1675, 0.5519], ["N", 0.3321, 0.4993, 0.5504], ["N", 0.5023, 0.8338, 0.5524], ["N", 0.5028, 0.3428, 0.5523], ["N", 0.669, 0.6687, 0.5523], ["N", 0.8369, 0.0032, 0.5506], ["N", 0.6668, 0.1668, 0.5508], ["N", 0.8384, 0.502, 0.5517], ["N", 0.0033, 0.8375, 0.5513], ["N", 0.0006, 0.3349, 0.5522], ["Ga", 0.1637, 0.667, 0.5118], ["Ga", 0.3323, 0.0005, 0.5132], ["Ga", 0.1676, 0.1642, 0.5122], ["Ga", 0.3351, 0.4992, 0.5107], ["Ga", 0.5033, 0.836, 0.5118], ["Ga", 0.4995, 0.3343, 0.5132], ["Ga", 0.6671, 0.6665, 0.5131], ["Ga", 0.8341, 0.0001, 0.5121], ["Ga", 0.6666, 0.1669, 0.5119], ["Ga", 0.8339, 0.5007, 0.5125], ["Ga", 0.0002, 0.8336, 0.5126], ["Ga", 0.9985, 0.3339, 0.5119], ["N", 0.0, 0.5, 0.4996], ["N", 0.1667, 0.8333, 0.4996], ["N", 0.0, 0.0, 0.4996], ["N", 0.1667, 0.3333, 0.4996], ["N", 0.3333, 0.6667, 0.4996], ["N", 0.3333, 0.1667, 0.4996], ["N", 0.5, 0.5, 0.4996], ["N", 0.6667, 0.8333, 0.4996], ["N", 0.5, 0.0, 0.4996], ["N", 0.6667, 0.3333, 0.4996], ["N", 0.8333, 0.6667, 0.4996], ["N", 0.8333, 0.1667, 0.4996], ["Ga", 0.0, 0.5, 0.4602], ["Ga", 0.1667, 0.8333, 0.4602], ["Ga", 0.0, 0.0, 0.4602], ["Ga", 0.1667, 0.3333, 0.4602], ["Ga", 0.3333, 0.6667, 0.4602], ["Ga", 0.3333, 0.1667, 0.4602], ["Ga", 0.5, 0.5, 0.4602], ["Ga", 0.6667, 0.8333, 0.4602], ["Ga", 0.5, 0.0, 0.4602], ["Ga", 0.6667, 0.3333, 0.4602], ["Ga", 0.8333, 0.6667, 0.4602], ["Ga", 0.8333, 0.1667, 0.4602], ["N", 0.1667, 0.6667, 0.4473], ["N", 0.3333, 1.0, 0.4473], ["N", 0.1667, 0.1667, 0.4473], ["N", 0.3333, 0.5, 0.4473], ["N", 0.5, 0.8333, 0.4473], ["N", 0.5, 0.3333, 0.4473], ["N", 0.6667, 0.6667, 0.4473], ["N", 0.8333, 1.0, 0.4473], ["N", 0.6667, 0.1667, 0.4473], ["N", 0.8333, 0.5, 0.4473], ["N", 0.0, 0.8333, 0.4473], ["N", 1.0, 0.3333, 0.4473], ["Ga", 0.1667, 0.6667, 0.4079], ["Ga", 0.3333, 1.0, 0.4079], ["Ga", 0.1667, 0.1667, 0.4079], ["Ga", 0.3333, 0.5, 0.4079], ["Ga", 0.5, 0.8333, 0.4079], ["Ga", 0.5, 0.3333, 0.4079], ["Ga", 0.6667, 0.6667, 0.4079], ["Ga", 0.8333, 1.0, 0.4079], ["Ga", 0.6667, 0.1667, 0.4079], ["Ga", 0.8333, 0.5, 0.4079], ["Ga", 0.0, 0.8333, 0.4079], ["Ga", 1.0, 0.3333, 0.4079], ["N", 0.0, 0.5, 0.395], ["N", 0.1667, 0.8333, 0.395], ["N", 0.0, 0.0, 0.395], ["N", 0.1667, 0.3333, 0.395], ["N", 0.3333, 0.6667, 0.395], ["N", 0.3333, 0.1667, 0.395], ["N", 0.5, 0.5, 0.395], ["N", 0.6667, 0.8333, 0.395], ["N", 0.5, 0.0, 0.395], ["N", 0.6667, 0.3333, 0.395], ["N", 0.8333, 0.6667, 0.395], ["N", 0.8333, 0.1667, 0.395], ["Ga", 0.0, 0.5, 0.3556], ["Ga", 0.1667, 0.8333, 0.3556], ["Ga", 0.0, 0.0, 0.3556], ["Ga", 0.1667, 0.3333, 0.3556], ["Ga", 0.3333, 0.6667, 0.3556], ["Ga", 0.3333, 0.1667, 0.3556], ["Ga", 0.5, 0.5, 0.3556], ["Ga", 0.6667, 0.8333, 0.3556], ["Ga", 0.5, 0.0, 0.3556], ["Ga", 0.6667, 0.3333, 0.3556], ["Ga", 0.8333, 0.6667, 0.3556], ["Ga", 0.8333, 0.1667, 0.3556], ["N", 0.1667, 0.6667, 0.3428], ["N", 0.3333, 1.0, 0.3428], ["N", 0.1667, 0.1667, 0.3428], ["N", 0.3333, 0.5, 0.3428], ["N", 0.5, 0.8333, 0.3428], ["N", 0.5, 0.3333, 0.3428], ["N", 0.6667, 0.6667, 0.3428], ["N", 0.8333, 1.0, 0.3428], ["N", 0.6667, 0.1667, 0.3428], ["N", 0.8333, 0.5, 0.3428], ["N", 0.0, 0.8333, 0.3428], ["N", 1.0, 0.3333, 0.3428], ["H", 0.3333, 1.0, 0.3222], ["H", 0.1667, 0.1667, 0.3222], ["H", 0.3333, 0.5, 0.3222], ["H", 0.5, 0.8333, 0.3222], ["H", 0.6667, 0.6667, 0.3222], ["H", 0.6667, 0.1667, 0.3222], ["H", 0.8333, 0.5, 0.3222], ["H", 0.0, 0.8333, 0.3222], ["H", 1.0, 0.3333, 0.3222], ["Ga", 0.0034, 0.4999, 0.9983], ["Ga", 0.1742, 0.8297, 0.0019], ["Ga", 0.9914, 0.9983, 0.0023], ["Ga", 0.1895, 0.3414, 0.0034], ["Ga", 0.3318, 0.661, 0.9984], ["Ga", 0.3162, 0.1639, 0.9962], ["Ga", 0.4788, 0.4792, 0.9998], ["Ga", 0.6611, 0.8297, 0.9994], ["Ga", 0.5012, 0.002, 0.9983], ["Ga", 0.6684, 0.3362, 0.0012], ["Ga", 0.8366, 0.6665, 0.9974], ["Ga", 0.8411, 0.168, 0.0015], ["N", 0.1663, 0.6612, 0.0133], ["N", 0.3368, 0.0035, 0.0119], ["N", 0.1581, 0.1609, 0.0144], ["N", 0.3399, 0.5091, 0.0165], ["N", 0.4961, 0.8332, 0.0118], ["N", 0.4958, 0.3228, 0.0126], ["N", 0.6602, 0.6569, 0.0092], ["N", 0.8255, 0.9946, 0.0143], ["N", 0.6713, 0.1685, 0.0121], ["N", 0.838, 0.5028, 0.0125], ["N", 0.0023, 0.8331, 0.0125], ["N", 0.0109, 0.3362, 0.0117], ["Ga", 0.1669, 0.6652, 0.0521], ["Ga", 0.3347, 0.0017, 0.0514], ["Ga", 0.1666, 0.1655, 0.0529], ["Ga", 0.3348, 0.5021, 0.0541], ["Ga", 0.4988, 0.833, 0.0514], ["Ga", 0.4987, 0.3314, 0.0518], ["Ga", 0.6656, 0.6648, 0.0508], ["Ga", 0.8321, 0.999, 0.0529], ["Ga", 0.6665, 0.1663, 0.0519], ["Ga", 0.8348, 0.5013, 0.0518], ["Ga", 0.0004, 0.8328, 0.052], ["Ga", 0.002, 0.3347, 0.0519], ["N", 0.0, 0.5, 0.0652], ["N", 0.1667, 0.8333, 0.0652], ["N", 0.0, 0.0, 0.0652], ["N", 0.1667, 0.3333, 0.0652], ["N", 0.3333, 0.6667, 0.0652], ["N", 0.3333, 0.1667, 0.0652], ["N", 0.5, 0.5, 0.0652], ["N", 0.6667, 0.8333, 0.0652], ["N", 0.5, 0.0, 0.0652], ["N", 0.6667, 0.3333, 0.0652], ["N", 0.8333, 0.6667, 0.0652], ["N", 0.8333, 0.1667, 0.0652], ["Ga", 0.0, 0.5, 0.1046], ["Ga", 0.1667, 0.8333, 0.1046], ["Ga", 0.0, 0.0, 0.1046], ["Ga", 0.1667, 0.3333, 0.1046], ["Ga", 0.3333, 0.6667, 0.1046], ["Ga", 0.3333, 0.1667, 0.1046], ["Ga", 0.5, 0.5, 0.1046], ["Ga", 0.6667, 0.8333, 0.1046], ["Ga", 0.5, 0.0, 0.1046], ["Ga", 0.6667, 0.3333, 0.1046], ["Ga", 0.8333, 0.6667, 0.1046], ["Ga", 0.8333, 0.1667, 0.1046], ["N", 0.1667, 0.6667, 0.1174], ["N", 0.3333, 1.0, 0.1174], ["N", 0.1667, 0.1667, 0.1174], ["N", 0.3333, 0.5, 0.1174], ["N", 0.5, 0.8333, 0.1174], ["N", 0.5, 0.3333, 0.1174], ["N", 0.6667, 0.6667, 0.1174], ["N", 0.8333, 1.0, 0.1174], ["N", 0.6667, 0.1667, 0.1174], ["N", 0.8333, 0.5, 0.1174], ["N", 0.0, 0.8333, 0.1174], ["N", 1.0, 0.3333, 0.1174], ["Ga", 0.1667, 0.6667, 0.1568], ["Ga", 0.3333, 1.0, 0.1568], ["Ga", 0.1667, 0.1667, 0.1568], ["Ga", 0.3333, 0.5, 0.1568], ["Ga", 0.5, 0.8333, 0.1568], ["Ga", 0.5, 0.3333, 0.1568], ["Ga", 0.6667, 0.6667, 0.1568], ["Ga", 0.8333, 1.0, 0.1568], ["Ga", 0.6667, 0.1667, 0.1568], ["Ga", 0.8333, 0.5, 0.1568], ["Ga", 0.0, 0.8333, 0.1568], ["Ga", 1.0, 0.3333, 0.1568], ["N", 0.0, 0.5, 0.1697], ["N", 0.1667, 0.8333, 0.1697], ["N", 0.0, 0.0, 0.1697], ["N", 0.1667, 0.3333, 0.1697], ["N", 0.3333, 0.6667, 0.1697], ["N", 0.3333, 0.1667, 0.1697], ["N", 0.5, 0.5, 0.1697], ["N", 0.6667, 0.8333, 0.1697], ["N", 0.5, 0.0, 0.1697], ["N", 0.6667, 0.3333, 0.1697], ["N", 0.8333, 0.6667, 0.1697], ["N", 0.8333, 0.1667, 0.1697], ["Ga", 0.0, 0.5, 0.2091], ["Ga", 0.1667, 0.8333, 0.2091], ["Ga", 0.0, 0.0, 0.2091], ["Ga", 0.1667, 0.3333, 0.2091], ["Ga", 0.3333, 0.6667, 0.2091], ["Ga", 0.3333, 0.1667, 0.2091], ["Ga", 0.5, 0.5, 0.2091], ["Ga", 0.6667, 0.8333, 0.2091], ["Ga", 0.5, 0.0, 0.2091], ["Ga", 0.6667, 0.3333, 0.2091], ["Ga", 0.8333, 0.6667, 0.2091], ["Ga", 0.8333, 0.1667, 0.2091], ["N", 0.1667, 0.6667, 0.222], ["N", 0.3333, 1.0, 0.222], ["N", 0.1667, 0.1667, 0.222], ["N", 0.3333, 0.5, 0.222], ["N", 0.5, 0.8333, 0.222], ["N", 0.5, 0.3333, 0.222], ["N", 0.6667, 0.6667, 0.222], ["N", 0.8333, 1.0, 0.222], ["N", 0.6667, 0.1667, 0.222], ["N", 0.8333, 0.5, 0.222], ["N", 0.0, 0.8333, 0.222], ["N", 1.0, 0.3333, 0.222], ["H", 0.3333, 1.0, 0.2425], ["H", 0.1667, 0.1667, 0.2425], ["H", 0.3333, 0.5, 0.2425], ["H", 0.5, 0.8333, 0.2425], ["H", 0.6667, 0.6667, 0.2425], ["H", 0.6667, 0.1667, 0.2425], ["H", 0.8333, 0.5, 0.2425], ["H", 0.0, 0.8333, 0.2425], ["H", 1.0, 0.3333, 0.2425], ["O", 0.2771, 0.9615, 0.7538], ["Ba", 0.5395, 0.4036, 0.6348], ["O", 0.4964, 0.8458, 0.7848], ["Nb", 0.0621, 0.8867, 0.9524], ["O", 0.4711, 0.5452, 0.6016], ["O", 0.143, 0.0884, 0.7415], ["O", 0.9992, 0.0634, 0.8366], ["Ba", 0.8983, 0.0633, 0.7305], ["O", 0.6981, 0.8696, 0.6012], ["O", 0.9495, 0.5191, 0.9054], ["O", 0.4049, 0.2413, 0.7259], ["O", 0.9098, 0.4834, 0.8484], ["O", 0.789, 0.207, 0.6982], ["O", 0.6717, 0.3141, 0.5993], ["Ba", 0.1883, 0.0101, 0.6357], ["O", 0.9265, 0.9017, 0.7742], ["O", 0.4318, 0.0467, 0.8887], ["O", 0.6665, 0.8628, 0.9626], ["Nb", 0.0084, 0.0686, 0.8003], ["O", 0.7809, 0.4664, 0.7192], ["O", 0.975, 0.4739, 0.9607], ["O", 0.2985, 0.2531, 0.9021], ["O", 0.2384, 0.0704, 0.9624], ["Ba", 0.4598, 0.196, 0.9325], ["O", 0.1831, 0.0666, 0.7919], ["O", 0.8037, 0.0276, 0.7899], ["Ba", 0.1275, 0.9652, 0.8671], ["O", 0.7219, 0.9775, 0.9132], ["O", 0.8632, 0.8648, 0.6486], ["Nb", 0.8169, 0.4154, 0.9375], ["O", 0.1252, 0.2581, 0.7063], ["O", 0.5979, 0.6027, 0.7046], ["O", 0.3692, 0.3626, 0.7723], ["O", 0.7048, 0.4678, 0.9139], ["O", 0.8008, 0.5137, 0.7993], ["O", 0.6771, 0.373, 0.9645], ["Nb", 0.9848, 0.6101, 0.8139], ["Nb", 0.08, 0.8842, 0.7584], ["Ba", 0.4586, 0.7548, 0.6239], ["O", 0.427, 0.6736, 0.6724], ["O", 0.3269, 0.346, 0.9757], ["Nb", 0.3337, 0.4228, 0.8871], ["O", 0.487, 0.5803, 0.8984], ["Ba", 0.7509, 0.2437, 0.7936], ["O", 0.358, 0.1984, 0.6037], ["O", 0.8621, 0.6702, 0.6005], ["O", 0.3727, 0.6664, 0.7271], ["O", 0.1656, 0.0052, 0.6888], ["Ba", 0.1129, 0.2399, 0.9409], ["Nb", 0.5184, 0.1595, 0.8598], ["O", 0.5258, 0.0187, 0.96], ["Nb", 0.978, 0.6321, 0.6234], ["Ba", 0.6625, 0.5478, 0.7533], ["O", 0.0645, 0.25, 0.7932], ["Ba", 0.0562, 0.3486, 0.8455], ["O", 0.9743, 0.99, 0.9647], ["O", 0.633, 0.3616, 0.8636], ["O", 0.9218, 0.3283, 0.7488], ["O", 0.3706, 0.1389, 0.84], ["Nb", 0.8865, 0.3847, 0.7163], ["O", 0.6444, 0.2085, 0.6516], ["O", 0.9669, 0.1541, 0.6467], ["Ba", 0.7182, 0.7321, 0.9212], ["O", 0.316, 0.4128, 0.8496], ["Nb", 0.6955, 0.0301, 0.9453], ["O", 0.6676, 0.9181, 0.696], ["Nb", 0.3385, 0.1865, 0.7626], ["O", 0.1546, 0.8076, 0.602], ["O", 0.9984, 0.0196, 0.6008], ["O", 0.8816, 0.7076, 0.9606], ["O", 0.6023, 0.0991, 0.8357], ["O", 0.4602, 0.9842, 0.6821], ["Ba", 0.5155, 0.4303, 0.8204], ["O", 0.052, 0.508, 0.7002], ["O", 0.1671, 0.802, 0.9644], ["O", 0.0883, 0.7375, 0.6529], ["O", 0.0223, 0.5081, 0.6035], ["O", 0.8266, 0.1686, 0.6009], ["Nb", 0.8175, 0.5151, 0.8792], ["O", 0.6726, 0.9971, 0.6425], ["Ba", 0.8582, 0.6919, 0.6839], ["Nb", 0.6542, 0.8383, 0.7811], ["O", 0.7429, 0.2362, 0.9257], ["O", 0.0752, 0.5128, 0.8051], ["O", 0.6247, 0.6752, 0.7966], ["O", 0.066, 0.7393, 0.7814], ["O", 0.6643, 0.8047, 0.7445], ["Nb", 0.6673, 0.1624, 0.6168], ["O", 0.1731, 0.4254, 0.8974], ["O", 0.859, 0.1605, 0.9642], ["O", 0.0582, 0.8908, 0.9165], ["O", 0.0958, 0.7709, 0.8342], ["O", 0.4947, 0.2015, 0.7801], ["Nb", 0.2452, 0.1833, 0.7018], ["O", 0.8389, 0.6809, 0.8738], ["O", 0.3192, 0.2785, 0.669], ["O", 0.001, 0.7826, 0.728], ["Ba", 0.3375, 0.9276, 0.8048], ["Nb", 0.5237, 0.7179, 0.7051], ["Ba", 0.2027, 0.4718, 0.7626], ["O", 0.8263, 0.5227, 0.6452], ["Ba", 0.2192, 0.6632, 0.927], ["O", 0.5096, 0.0105, 0.601], ["Nb", 0.8594, 0.9939, 0.6273], ["Ba", 0.2293, 0.7953, 0.7035], ["O", 0.3078, 0.6048, 0.9641], ["Nb", 0.642, 0.0562, 0.677], ["Ba", 0.1497, 0.3915, 0.6643]]}, "structure_after_r2scan": {"lattice_angstrom": [[9.567, 5.524, 0.0], [-9.567, 5.524, 0.0], [0.0, 0.0, 49.681]], "sites_fractional": [["Ga", 0.0013, 0.5012, 0.5668], ["Ga", 0.1642, 0.835, 0.5669], ["Ga", 0.9998, 0.0011, 0.5653], ["Ga", 0.1662, 0.3309, 0.5586], ["Ga", 0.331, 0.666, 0.5563], ["Ga", 0.3398, 0.1736, 0.5687], ["Ga", 0.4998, 0.5073, 0.568], ["Ga", 0.6752, 0.8367, 0.5656], ["Ga", 0.496, 0.0012, 0.5634], ["Ga", 0.6672, 0.3366, 0.5631], ["Ga", 0.8364, 0.6701, 0.5652], ["Ga", 0.8316, 0.1645, 0.5638], ["N", 0.1644, 0.6669, 0.5515], ["N", 0.3307, 0.0022, 0.5525], ["N", 0.1699, 0.1668, 0.5522], ["N", 0.3316, 0.4988, 0.5505], ["N", 0.5016, 0.8337, 0.5523], ["N", 0.5016, 0.3414, 0.5526], ["N", 0.6679, 0.668, 0.5524], ["N", 0.8361, 0.0032, 0.5508], ["N", 0.6656, 0.1663, 0.5509], ["N", 0.8375, 0.5016, 0.552], ["N", 0.0012, 0.8371, 0.5517], ["N", 0.9997, 0.3345, 0.5524], ["Ga", 0.1635, 0.6671, 0.512], ["Ga", 0.3319, 0.0005, 0.5134], ["Ga", 0.1673, 0.1641, 0.5125], ["Ga", 0.3349, 0.4989, 0.5109], ["Ga", 0.5033, 0.8361, 0.5119], ["Ga", 0.4995, 0.3342, 0.5135], ["Ga", 0.6671, 0.6664, 0.5133], ["Ga", 0.8342, 0.0001, 0.5124], ["Ga", 0.6665, 0.167, 0.5121], ["Ga", 0.8337, 0.5007, 0.5129], ["Ga", 0.9999, 0.8337, 0.513], ["Ga", 0.9984, 0.3339, 0.5122], ["N", 0.0, 0.5, 0.4996], ["N", 0.1667, 0.8333, 0.4996], ["N", 0.0, 0.0, 0.4996], ["N", 0.1667, 0.3333, 0.4996], ["N", 0.3333, 0.6667, 0.4996], ["N", 0.3333, 0.1667, 0.4996], ["N", 0.5, 0.5, 0.4996], ["N", 0.6667, 0.8333, 0.4996], ["N", 0.5, 0.0, 0.4996], ["N", 0.6667, 0.3333, 0.4996], ["N", 0.8333, 0.6667, 0.4996], ["N", 0.8333, 0.1667, 0.4996], ["Ga", 0.0, 0.5, 0.4602], ["Ga", 0.1667, 0.8333, 0.4602], ["Ga", 0.0, 0.0, 0.4602], ["Ga", 0.1667, 0.3333, 0.4602], ["Ga", 0.3333, 0.6667, 0.4602], ["Ga", 0.3333, 0.1667, 0.4602], ["Ga", 0.5, 0.5, 0.4602], ["Ga", 0.6667, 0.8333, 0.4602], ["Ga", 0.5, 0.0, 0.4602], ["Ga", 0.6667, 0.3333, 0.4602], ["Ga", 0.8333, 0.6667, 0.4602], ["Ga", 0.8333, 0.1667, 0.4602], ["N", 0.1667, 0.6667, 0.4473], ["N", 0.3333, 1.0, 0.4473], ["N", 0.1667, 0.1667, 0.4473], ["N", 0.3333, 0.5, 0.4473], ["N", 0.5, 0.8333, 0.4473], ["N", 0.5, 0.3333, 0.4473], ["N", 0.6667, 0.6667, 0.4473], ["N", 0.8333, 1.0, 0.4473], ["N", 0.6667, 0.1667, 0.4473], ["N", 0.8333, 0.5, 0.4473], ["N", 0.0, 0.8333, 0.4473], ["N", 1.0, 0.3333, 0.4473], ["Ga", 0.1667, 0.6667, 0.4079], ["Ga", 0.3333, 1.0, 0.4079], ["Ga", 0.1667, 0.1667, 0.4079], ["Ga", 0.3333, 0.5, 0.4079], ["Ga", 0.5, 0.8333, 0.4079], ["Ga", 0.5, 0.3333, 0.4079], ["Ga", 0.6667, 0.6667, 0.4079], ["Ga", 0.8333, 1.0, 0.4079], ["Ga", 0.6667, 0.1667, 0.4079], ["Ga", 0.8333, 0.5, 0.4079], ["Ga", 0.0, 0.8333, 0.4079], ["Ga", 1.0, 0.3333, 0.4079], ["N", 0.0, 0.5, 0.395], ["N", 0.1667, 0.8333, 0.395], ["N", 0.0, 0.0, 0.395], ["N", 0.1667, 0.3333, 0.395], ["N", 0.3333, 0.6667, 0.395], ["N", 0.3333, 0.1667, 0.395], ["N", 0.5, 0.5, 0.395], ["N", 0.6667, 0.8333, 0.395], ["N", 0.5, 0.0, 0.395], ["N", 0.6667, 0.3333, 0.395], ["N", 0.8333, 0.6667, 0.395], ["N", 0.8333, 0.1667, 0.395], ["Ga", 0.0, 0.5, 0.3556], ["Ga", 0.1667, 0.8333, 0.3556], ["Ga", 0.0, 0.0, 0.3556], ["Ga", 0.1667, 0.3333, 0.3556], ["Ga", 0.3333, 0.6667, 0.3556], ["Ga", 0.3333, 0.1667, 0.3556], ["Ga", 0.5, 0.5, 0.3556], ["Ga", 0.6667, 0.8333, 0.3556], ["Ga", 0.5, 0.0, 0.3556], ["Ga", 0.6667, 0.3333, 0.3556], ["Ga", 0.8333, 0.6667, 0.3556], ["Ga", 0.8333, 0.1667, 0.3556], ["N", 0.1667, 0.6667, 0.3428], ["N", 0.3333, 1.0, 0.3428], ["N", 0.1667, 0.1667, 0.3428], ["N", 0.3333, 0.5, 0.3428], ["N", 0.5, 0.8333, 0.3428], ["N", 0.5, 0.3333, 0.3428], ["N", 0.6667, 0.6667, 0.3428], ["N", 0.8333, 1.0, 0.3428], ["N", 0.6667, 0.1667, 0.3428], ["N", 0.8333, 0.5, 0.3428], ["N", 0.0, 0.8333, 0.3428], ["N", 1.0, 0.3333, 0.3428], ["H", 0.3333, 1.0, 0.3222], ["H", 0.1667, 0.1667, 0.3222], ["H", 0.3333, 0.5, 0.3222], ["H", 0.5, 0.8333, 0.3222], ["H", 0.6667, 0.6667, 0.3222], ["H", 0.6667, 0.1667, 0.3222], ["H", 0.8333, 0.5, 0.3222], ["H", 0.0, 0.8333, 0.3222], ["H", 1.0, 0.3333, 0.3222], ["Ga", 0.0023, 0.5001, 0.9986], ["Ga", 0.1737, 0.8303, 0.0016], ["Ga", 0.9909, 0.9981, 0.0027], ["Ga", 0.1893, 0.3439, 0.0032], ["Ga", 0.3288, 0.6592, 0.9989], ["Ga", 0.3151, 0.1646, 0.9964], ["Ga", 0.4798, 0.4791, 0.0001], ["Ga", 0.6604, 0.8309, 0.9995], ["Ga", 0.501, 0.0025, 0.9985], ["Ga", 0.6676, 0.3368, 0.0013], ["Ga", 0.8361, 0.6669, 0.9975], ["Ga", 0.84, 0.1679, 0.0018], ["N", 0.1647, 0.6619, 0.0135], ["N", 0.3362, 0.0037, 0.0118], ["N", 0.1573, 0.1622, 0.0144], ["N", 0.3411, 0.5093, 0.0168], ["N", 0.4944, 0.8324, 0.0118], ["N", 0.4952, 0.3227, 0.013], ["N", 0.6605, 0.6583, 0.0092], ["N", 0.8247, 0.9947, 0.0145], ["N", 0.6711, 0.1692, 0.0123], ["N", 0.8372, 0.5033, 0.0126], ["N", 0.002, 0.8332, 0.0126], ["N", 0.0102, 0.3366, 0.0118], ["Ga", 0.1666, 0.6655, 0.0522], ["Ga", 0.3346, 0.0017, 0.0513], ["Ga", 0.1665, 0.1658, 0.0529], ["Ga", 0.3349, 0.5021, 0.0542], ["Ga", 0.4984, 0.8329, 0.0513], ["Ga", 0.4986, 0.3313, 0.0519], ["Ga", 0.6654, 0.6649, 0.0507], ["Ga", 0.8319, 0.999, 0.053], ["Ga", 0.6663, 0.1665, 0.0519], ["Ga", 0.8345, 0.5013, 0.0518], ["Ga", 0.0003, 0.8327, 0.052], ["Ga", 0.0021, 0.3348, 0.0519], ["N", 0.0, 0.5, 0.0652], ["N", 0.1667, 0.8333, 0.0652], ["N", 0.0, 0.0, 0.0652], ["N", 0.1667, 0.3333, 0.0652], ["N", 0.3333, 0.6667, 0.0652], ["N", 0.3333, 0.1667, 0.0652], ["N", 0.5, 0.5, 0.0652], ["N", 0.6667, 0.8333, 0.0652], ["N", 0.5, 0.0, 0.0652], ["N", 0.6667, 0.3333, 0.0652], ["N", 0.8333, 0.6667, 0.0652], ["N", 0.8333, 0.1667, 0.0652], ["Ga", 0.0, 0.5, 0.1046], ["Ga", 0.1667, 0.8333, 0.1046], ["Ga", 0.0, 0.0, 0.1046], ["Ga", 0.1667, 0.3333, 0.1046], ["Ga", 0.3333, 0.6667, 0.1046], ["Ga", 0.3333, 0.1667, 0.1046], ["Ga", 0.5, 0.5, 0.1046], ["Ga", 0.6667, 0.8333, 0.1046], ["Ga", 0.5, 0.0, 0.1046], ["Ga", 0.6667, 0.3333, 0.1046], ["Ga", 0.8333, 0.6667, 0.1046], ["Ga", 0.8333, 0.1667, 0.1046], ["N", 0.1667, 0.6667, 0.1174], ["N", 0.3333, 1.0, 0.1174], ["N", 0.1667, 0.1667, 0.1174], ["N", 0.3333, 0.5, 0.1174], ["N", 0.5, 0.8333, 0.1174], ["N", 0.5, 0.3333, 0.1174], ["N", 0.6667, 0.6667, 0.1174], ["N", 0.8333, 1.0, 0.1174], ["N", 0.6667, 0.1667, 0.1174], ["N", 0.8333, 0.5, 0.1174], ["N", 0.0, 0.8333, 0.1174], ["N", 1.0, 0.3333, 0.1174], ["Ga", 0.1667, 0.6667, 0.1568], ["Ga", 0.3333, 1.0, 0.1568], ["Ga", 0.1667, 0.1667, 0.1568], ["Ga", 0.3333, 0.5, 0.1568], ["Ga", 0.5, 0.8333, 0.1568], ["Ga", 0.5, 0.3333, 0.1568], ["Ga", 0.6667, 0.6667, 0.1568], ["Ga", 0.8333, 1.0, 0.1568], ["Ga", 0.6667, 0.1667, 0.1568], ["Ga", 0.8333, 0.5, 0.1568], ["Ga", 0.0, 0.8333, 0.1568], ["Ga", 1.0, 0.3333, 0.1568], ["N", 0.0, 0.5, 0.1697], ["N", 0.1667, 0.8333, 0.1697], ["N", 0.0, 0.0, 0.1697], ["N", 0.1667, 0.3333, 0.1697], ["N", 0.3333, 0.6667, 0.1697], ["N", 0.3333, 0.1667, 0.1697], ["N", 0.5, 0.5, 0.1697], ["N", 0.6667, 0.8333, 0.1697], ["N", 0.5, 0.0, 0.1697], ["N", 0.6667, 0.3333, 0.1697], ["N", 0.8333, 0.6667, 0.1697], ["N", 0.8333, 0.1667, 0.1697], ["Ga", 0.0, 0.5, 0.2091], ["Ga", 0.1667, 0.8333, 0.2091], ["Ga", 0.0, 0.0, 0.2091], ["Ga", 0.1667, 0.3333, 0.2091], ["Ga", 0.3333, 0.6667, 0.2091], ["Ga", 0.3333, 0.1667, 0.2091], ["Ga", 0.5, 0.5, 0.2091], ["Ga", 0.6667, 0.8333, 0.2091], ["Ga", 0.5, 0.0, 0.2091], ["Ga", 0.6667, 0.3333, 0.2091], ["Ga", 0.8333, 0.6667, 0.2091], ["Ga", 0.8333, 0.1667, 0.2091], ["N", 0.1667, 0.6667, 0.222], ["N", 0.3333, 1.0, 0.222], ["N", 0.1667, 0.1667, 0.222], ["N", 0.3333, 0.5, 0.222], ["N", 0.5, 0.8333, 0.222], ["N", 0.5, 0.3333, 0.222], ["N", 0.6667, 0.6667, 0.222], ["N", 0.8333, 1.0, 0.222], ["N", 0.6667, 0.1667, 0.222], ["N", 0.8333, 0.5, 0.222], ["N", 0.0, 0.8333, 0.222], ["N", 1.0, 0.3333, 0.222], ["H", 0.3333, 1.0, 0.2425], ["H", 0.1667, 0.1667, 0.2425], ["H", 0.3333, 0.5, 0.2425], ["H", 0.5, 0.8333, 0.2425], ["H", 0.6667, 0.6667, 0.2425], ["H", 0.6667, 0.1667, 0.2425], ["H", 0.8333, 0.5, 0.2425], ["H", 0.0, 0.8333, 0.2425], ["H", 1.0, 0.3333, 0.2425], ["O", 0.2522, 0.9503, 0.7556], ["Ba", 0.5295, 0.3949, 0.6359], ["O", 0.452, 0.8029, 0.7849], ["Nb", 0.0575, 0.885, 0.9522], ["O", 0.4657, 0.5385, 0.602], ["O", 0.1189, 0.0759, 0.742], ["O", 0.9599, 0.0458, 0.8362], ["Ba", 0.8739, 0.0473, 0.7296], ["O", 0.6928, 0.8656, 0.6013], ["O", 0.9352, 0.5199, 0.906], ["O", 0.3809, 0.2409, 0.7283], ["O", 0.8907, 0.4721, 0.8497], ["O", 0.764, 0.1917, 0.6992], ["O", 0.6658, 0.3109, 0.5998], ["Ba", 0.1822, 0.0065, 0.6368], ["O", 0.8991, 0.8887, 0.7729], ["O", 0.4373, 0.04, 0.8905], ["O", 0.6625, 0.8641, 0.9628], ["Nb", 0.9698, 0.0511, 0.7997], ["O", 0.76, 0.4563, 0.7186], ["O", 0.9656, 0.4729, 0.9615], ["O", 0.2991, 0.264, 0.9039], ["O", 0.2335, 0.0685, 0.9628], ["Ba", 0.4552, 0.1936, 0.9323], ["O", 0.1492, 0.0538, 0.7932], ["O", 0.7622, 0.0003, 0.7896], ["Ba", 0.0877, 0.9446, 0.8655], ["O", 0.7271, 0.9791, 0.9134], ["O", 0.8551, 0.8665, 0.6495], ["Nb", 0.8107, 0.4163, 0.938], ["O", 0.1025, 0.2448, 0.7062], ["O", 0.5772, 0.5885, 0.7023], ["O", 0.3321, 0.3468, 0.7752], ["O", 0.689, 0.4619, 0.9145], ["O", 0.7754, 0.4931, 0.8011], ["O", 0.6701, 0.3755, 0.9649], ["Nb", 0.9608, 0.5931, 0.8147], ["Nb", 0.0538, 0.8678, 0.7589], ["Ba", 0.4528, 0.7493, 0.6233], ["O", 0.4042, 0.6634, 0.6712], ["O", 0.3276, 0.3456, 0.976], ["Nb", 0.3186, 0.4251, 0.888], ["O", 0.4561, 0.5905, 0.9015], ["Ba", 0.7268, 0.2299, 0.7932], ["O", 0.3516, 0.1949, 0.6042], ["O", 0.8531, 0.6688, 0.6013], ["O", 0.3499, 0.645, 0.7259], ["O", 0.1502, 0.9953, 0.69], ["Ba", 0.112, 0.236, 0.9417], ["Nb", 0.4989, 0.1454, 0.8603], ["O", 0.526, 0.0205, 0.9606], ["Nb", 0.9705, 0.6289, 0.6235], ["Ba", 0.6165, 0.5138, 0.751], ["O", 0.0216, 0.231, 0.7927], ["Ba", 0.0341, 0.3333, 0.8466], ["O", 0.9704, 0.9863, 0.9654], ["O", 0.6126, 0.3475, 0.8648], ["O", 0.8983, 0.3219, 0.7487], ["O", 0.3399, 0.1155, 0.8431], ["Nb", 0.8656, 0.3745, 0.7157], ["O", 0.631, 0.2017, 0.6514], ["O", 0.9534, 0.1536, 0.6472], ["Ba", 0.7033, 0.7261, 0.9216], ["O", 0.3021, 0.4123, 0.8505], ["Nb", 0.6959, 0.0338, 0.9452], ["O", 0.6435, 0.904, 0.6951], ["Nb", 0.3043, 0.1732, 0.7646], ["O", 0.147, 0.8052, 0.6023], ["O", 0.9964, 0.0215, 0.6016], ["O", 0.8777, 0.7064, 0.9607], ["O", 0.577, 0.0853, 0.8346], ["O", 0.4426, 0.9797, 0.682], ["Ba", 0.4936, 0.4139, 0.8207], ["O", 0.0328, 0.4981, 0.7004], ["O", 0.1625, 0.8004, 0.9642], ["O", 0.0753, 0.7335, 0.6533], ["O", 0.0196, 0.5073, 0.6038], ["O", 0.8197, 0.1639, 0.601], ["Nb", 0.7966, 0.5046, 0.8799], ["O", 0.6633, 0.9936, 0.6421], ["Ba", 0.8442, 0.6843, 0.6837], ["Nb", 0.6173, 0.8113, 0.7796], ["O", 0.7386, 0.2351, 0.9272], ["O", 0.0541, 0.4993, 0.8061], ["O", 0.6009, 0.6528, 0.7947], ["O", 0.0376, 0.7253, 0.7825], ["O", 0.6307, 0.784, 0.7427], ["Nb", 0.659, 0.1567, 0.6169], ["O", 0.15, 0.4105, 0.8979], ["O", 0.8579, 0.1579, 0.9647], ["O", 0.0516, 0.8943, 0.9161], ["O", 0.0721, 0.7538, 0.8353], ["O", 0.4628, 0.1913, 0.7821], ["Nb", 0.2255, 0.174, 0.7027], ["O", 0.816, 0.6723, 0.874], ["O", 0.3048, 0.2698, 0.6703], ["O", 0.984, 0.7687, 0.728], ["Ba", 0.3152, 0.9136, 0.8058], ["Nb", 0.5022, 0.703, 0.7039], ["Ba", 0.1766, 0.4632, 0.7634], ["O", 0.8199, 0.5148, 0.645], ["Ba", 0.2131, 0.6556, 0.9271], ["O", 0.5016, 0.0058, 0.601], ["Nb", 0.8528, 0.9943, 0.6275], ["Ba", 0.213, 0.7869, 0.7036], ["O", 0.2847, 0.5882, 0.9656], ["Nb", 0.6235, 0.0466, 0.6767], ["Ba", 0.1435, 0.391, 0.6649]]}, "definitions": "The barrier for holes is the channel's valence edge less the insulator's, and that for electrons is the insulator's conduction edge less the channel's. By our own rule, the glass's valence edge passes over one filled level for every 20 anions, which in oxides usually puts it 0.2 to 0.7 eV under the highest, and with nitrogen can put it further. Its conduction edge passes over up to as many empty levels that are spread over fewer than ten atoms.", "run_times": ["r²SCAN and HSE06 on the channel's crystal (4 atoms): 11 s on 16 vCPUs (Intel Xeon).", "melt, quench and vibrations of the glass with PET-MAD, 6 runs (99 atoms): 798 to 854 s each on 4 vCPUs (Intel Xeon).", "r²SCAN relaxation of the glass in the DFT code, 6 runs (99 atoms): 223 to 565 s each on 16 vCPUs (AMD EPYC, Intel Xeon).", "levels of the glass in the DFT code, once with HSE06 and twice with dielectric-dependent PBE0, 6 runs (99 atoms): 381 to 558 s each on 16 vCPUs (AMD EPYC, Intel Xeon).", "melt and quench of the insulator on the channel with PET-MAD, 10 runs (276 atoms): 1,013 to 7,109 s each on 16 vCPUs (AMD EPYC).", "r²SCAN relaxation of the stack in the DFT code, 10 runs (366 atoms): 547 to 914 s each on 16 vCPUs (AMD EPYC)."]}